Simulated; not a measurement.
{"material": "amorphous Mg₂Y₂O₅ on GaN", "family": "amorphous insulators on GaN and silicon carbide", "design": {"channel": "GaN", "host": "Y", "guest": "Mg", "share": 0.5, "nitrogen": 0}, "what": "one periodic stack of amorphous Mg₂Y₂O₅ and GaN(0001), with two interfaces", "formula": "Ga120Mg26Y26H18N120O74", "method": "Quenched from the melt with the learned potential PET-MAD, and partly relaxed in r²SCAN with the channel's inner planes held. The barriers use this stack's line-up, HSE06 edges for the channel, and dielectric-dependent PBE0 edges for the vibrating glass. The channel is two mirrored halves, whose backs are capped with hydrogen and face each other across a gap.", "check_against_measurements": {"summary": "Barriers for holes were compared with 18 photoemission values from three groups, mostly of simple oxides on GaN. A change of insulator within one group's values was 0.63 eV off, against 1.03 eV for predicting no change, but among the metal oxides alone it was hardly better than predicting no change. Barriers for electrons failed the same check (1.6 eV off, no better than no change), and oxynitrides, the interface's own dipole and the other properties are unchecked.", "properties": {"barrier for holes": {"bar": "missed, with an error in a change of 0.63 eV, where 0.5 was allowed and predicting no change gives 1.03", "least_change_taken_as_resolved": "0.65 eV"}}, "failed": {"barrier for electrons": "an error in a change of 1.63 eV, against a bar of 0.50 and 1.60 for predicting no change"}}, "known_limit": "Against 12 measured cases on GaN and SiC, ten of this method's conduction edges were within about 0.8 eV, as often high as low. MgO's was about 3 eV too low, and that of an oxide of Al and Ti 1.5 eV too high. So a change in the barrier for electrons between insulators was no better than predicting none.", "caveats": ["By our own rule, a cell is partly crystallised if its cations' strongest Bragg peak is over half a perfect crystal's. Glassy ones have 0.15 to 0.4 of it, and some lie between.", "The hybrid's gaps of these glasses can miss those of real films by about 2 eV either way. Silica's is 9.9 eV against a measured 8.9 (Afanas'ev and Stesmans, 2000), and MgO's barriers on GaN are 2.3 eV for holes and 0.1 for electrons, against a measured 1.2 and 2.8 (Supardan and colleagues, 2019)."], "against_photoemission": "This very pair wasn't compared. In the check's MgO on GaN, the insulator's conduction edge over the channel's valence edge is 2.91 eV below one group's measured value, and the barrier for holes is 1.12 eV above one group's measured value. This design may miss by another amount.", "quench_ps": 13.8, "partly_crystallised": false, "strongest_bragg_peak_of_the_cations": 0.286, "barriers_ev": {"electrons": 0.633, "holes": 1.881}, "r2scan_gap_at_one_k_point_ev": 2.408, "largest_force_left_ev_angstrom": 0.077, "structure_from_learned_potential": {"lattice_angstrom": [[9.567, 5.524, 0.0], [-9.567, 5.524, 0.0], [0.0, 0.0, 47.393]], "sites_fractional": [["Ga", 0.9976, 0.4996, 0.5925], ["Ga", 0.1663, 0.8313, 0.5926], ["Ga", 0.9986, 0.0017, 0.5925], ["Ga", 0.1683, 0.3381, 0.5915], ["Ga", 0.3304, 0.6699, 0.5913], ["Ga", 0.3283, 0.1674, 0.5912], ["Ga", 0.5029, 0.5035, 0.5919], ["Ga", 0.6671, 0.8359, 0.5919], ["Ga", 0.4997, 0.0037, 0.5932], ["Ga", 0.6648, 0.3306, 0.5917], ["Ga", 0.8316, 0.6671, 0.5924], ["Ga", 0.8322, 0.1666, 0.5915], ["N", 0.1627, 0.6653, 0.578], ["N", 0.3303, 0.0006, 0.5786], ["N", 0.1628, 0.1684, 0.5782], ["N", 0.3357, 0.5041, 0.5786], ["N", 0.4995, 0.8363, 0.579], ["N", 0.4984, 0.3337, 0.5787], ["N", 0.6676, 0.6687, 0.5782], ["N", 0.8333, 0.0005, 0.5783], ["N", 0.666, 0.1663, 0.5781], ["N", 0.8313, 0.4999, 0.579], ["N", 0.9995, 0.8346, 0.5794], ["N", 0.0003, 0.3354, 0.5783], ["Ga", 0.1659, 0.6664, 0.5371], ["Ga", 0.3331, 0.9998, 0.5375], ["Ga", 0.166, 0.1667, 0.5371], ["Ga", 0.3338, 0.5006, 0.5373], ["Ga", 0.5002, 0.8342, 0.5376], ["Ga", 0.5, 0.3334, 0.5373], ["Ga", 0.667, 0.667, 0.5372], ["Ga", 0.8335, 0.0, 0.5373], ["Ga", 0.6663, 0.1663, 0.5372], ["Ga", 0.8333, 0.5, 0.5375], ["Ga", 0.0002, 0.8336, 0.5378], ["Ga", 0.0001, 0.3339, 0.5373], ["N", 0.0, 0.5, 0.5237], ["N", 0.1667, 0.8333, 0.5237], ["N", 0.0, 0.0, 0.5237], ["N", 0.1667, 0.3333, 0.5237], ["N", 0.3333, 0.6667, 0.5237], ["N", 0.3333, 0.1667, 0.5237], ["N", 0.5, 0.5, 0.5237], ["N", 0.6667, 0.8333, 0.5237], ["N", 0.5, 0.0, 0.5237], ["N", 0.6667, 0.3333, 0.5237], ["N", 0.8333, 0.6667, 0.5237], ["N", 0.8333, 0.1667, 0.5237], ["Ga", 0.0, 0.5, 0.4824], ["Ga", 0.1667, 0.8333, 0.4824], ["Ga", 0.0, 0.0, 0.4824], ["Ga", 0.1667, 0.3333, 0.4824], ["Ga", 0.3333, 0.6667, 0.4824], ["Ga", 0.3333, 0.1667, 0.4824], ["Ga", 0.5, 0.5, 0.4824], ["Ga", 0.6667, 0.8333, 0.4824], ["Ga", 0.5, 0.0, 0.4824], ["Ga", 0.6667, 0.3333, 0.4824], ["Ga", 0.8333, 0.6667, 0.4824], ["Ga", 0.8333, 0.1667, 0.4824], ["N", 0.1667, 0.6667, 0.4689], ["N", 0.3333, 1.0, 0.4689], ["N", 0.1667, 0.1667, 0.4689], ["N", 0.3333, 0.5, 0.4689], ["N", 0.5, 0.8333, 0.4689], ["N", 0.5, 0.3333, 0.4689], ["N", 0.6667, 0.6667, 0.4689], ["N", 0.8333, 1.0, 0.4689], ["N", 0.6667, 0.1667, 0.4689], ["N", 0.8333, 0.5, 0.4689], ["N", 0.0, 0.8333, 0.4689], ["N", 1.0, 0.3333, 0.4689], ["Ga", 0.1667, 0.6667, 0.4276], ["Ga", 0.3333, 1.0, 0.4276], ["Ga", 0.1667, 0.1667, 0.4276], ["Ga", 0.3333, 0.5, 0.4276], ["Ga", 0.5, 0.8333, 0.4276], ["Ga", 0.5, 0.3333, 0.4276], ["Ga", 0.6667, 0.6667, 0.4276], ["Ga", 0.8333, 1.0, 0.4276], ["Ga", 0.6667, 0.1667, 0.4276], ["Ga", 0.8333, 0.5, 0.4276], ["Ga", 0.0, 0.8333, 0.4276], ["Ga", 1.0, 0.3333, 0.4276], ["N", 0.0, 0.5, 0.4141], ["N", 0.1667, 0.8333, 0.4141], ["N", 0.0, 0.0, 0.4141], ["N", 0.1667, 0.3333, 0.4141], ["N", 0.3333, 0.6667, 0.4141], ["N", 0.3333, 0.1667, 0.4141], ["N", 0.5, 0.5, 0.4141], ["N", 0.6667, 0.8333, 0.4141], ["N", 0.5, 0.0, 0.4141], ["N", 0.6667, 0.3333, 0.4141], ["N", 0.8333, 0.6667, 0.4141], ["N", 0.8333, 0.1667, 0.4141], ["Ga", 0.0, 0.5, 0.3728], ["Ga", 0.1667, 0.8333, 0.3728], ["Ga", 0.0, 0.0, 0.3728], ["Ga", 0.1667, 0.3333, 0.3728], ["Ga", 0.3333, 0.6667, 0.3728], ["Ga", 0.3333, 0.1667, 0.3728], ["Ga", 0.5, 0.5, 0.3728], ["Ga", 0.6667, 0.8333, 0.3728], ["Ga", 0.5, 0.0, 0.3728], ["Ga", 0.6667, 0.3333, 0.3728], ["Ga", 0.8333, 0.6667, 0.3728], ["Ga", 0.8333, 0.1667, 0.3728], ["N", 0.1667, 0.6667, 0.3593], ["N", 0.3333, 1.0, 0.3593], ["N", 0.1667, 0.1667, 0.3593], ["N", 0.3333, 0.5, 0.3593], ["N", 0.5, 0.8333, 0.3593], ["N", 0.5, 0.3333, 0.3593], ["N", 0.6667, 0.6667, 0.3593], ["N", 0.8333, 1.0, 0.3593], ["N", 0.6667, 0.1667, 0.3593], ["N", 0.8333, 0.5, 0.3593], ["N", 0.0, 0.8333, 0.3593], ["N", 1.0, 0.3333, 0.3593], ["H", 0.3333, 1.0, 0.3378], ["H", 0.1667, 0.1667, 0.3378], ["H", 0.3333, 0.5, 0.3378], ["H", 0.5, 0.8333, 0.3378], ["H", 0.6667, 0.6667, 0.3378], ["H", 0.6667, 0.1667, 0.3378], ["H", 0.8333, 0.5, 0.3378], ["H", 0.0, 0.8333, 0.3378], ["H", 1.0, 0.3333, 0.3378], ["Ga", 0.0049, 0.5015, 0.007], ["Ga", 0.1681, 0.8397, 0.9977], ["Ga", 0.0114, 0.0088, 0.9987], ["Ga", 0.1753, 0.3392, 0.9987], ["Ga", 0.3396, 0.6684, 0.0003], ["Ga", 0.3466, 0.1718, 0.9986], ["Ga", 0.5049, 0.4992, 0.9984], ["Ga", 0.6777, 0.8321, 0.9989], ["Ga", 0.5033, 0.9969, 0.0012], ["Ga", 0.674, 0.336, 0.0012], ["Ga", 0.8375, 0.6665, 0.0001], ["Ga", 0.8382, 0.1668, 0.9982], ["N", 0.1715, 0.6722, 0.0128], ["N", 0.3365, 0.9992, 0.0135], ["N", 0.1775, 0.1732, 0.0126], ["N", 0.3397, 0.5026, 0.0135], ["N", 0.5086, 0.8326, 0.0134], ["N", 0.5071, 0.337, 0.0142], ["N", 0.6703, 0.6643, 0.0136], ["N", 0.8419, 0.0029, 0.0131], ["N", 0.6718, 0.1656, 0.0134], ["N", 0.8399, 0.5031, 0.015], ["N", 0.0031, 0.8371, 0.0128], ["N", 0.0045, 0.3336, 0.0133], ["Ga", 0.1692, 0.6698, 0.0551], ["Ga", 0.3336, 0.0004, 0.0544], ["Ga", 0.1684, 0.1673, 0.054], ["Ga", 0.3346, 0.5, 0.0543], ["Ga", 0.502, 0.8334, 0.0546], ["Ga", 0.5001, 0.3339, 0.0546], ["Ga", 0.6663, 0.6661, 0.0544], ["Ga", 0.8345, 1.0, 0.0541], ["Ga", 0.6676, 0.1664, 0.0545], ["Ga", 0.8325, 0.5005, 0.0559], ["Ga", 0.0005, 0.8343, 0.0541], ["Ga", 0.0003, 0.331, 0.0551], ["N", 0.0, 0.5, 0.0683], ["N", 0.1667, 0.8333, 0.0683], ["N", 0.0, 0.0, 0.0683], ["N", 0.1667, 0.3333, 0.0683], ["N", 0.3333, 0.6667, 0.0683], ["N", 0.3333, 0.1667, 0.0683], ["N", 0.5, 0.5, 0.0683], ["N", 0.6667, 0.8333, 0.0683], ["N", 0.5, 0.0, 0.0683], ["N", 0.6667, 0.3333, 0.0683], ["N", 0.8333, 0.6667, 0.0683], ["N", 0.8333, 0.1667, 0.0683], ["Ga", 0.0, 0.5, 0.1096], ["Ga", 0.1667, 0.8333, 0.1096], ["Ga", 0.0, 0.0, 0.1096], ["Ga", 0.1667, 0.3333, 0.1096], ["Ga", 0.3333, 0.6667, 0.1096], ["Ga", 0.3333, 0.1667, 0.1096], ["Ga", 0.5, 0.5, 0.1096], ["Ga", 0.6667, 0.8333, 0.1096], ["Ga", 0.5, 0.0, 0.1096], ["Ga", 0.6667, 0.3333, 0.1096], ["Ga", 0.8333, 0.6667, 0.1096], ["Ga", 0.8333, 0.1667, 0.1096], ["N", 0.1667, 0.6667, 0.1231], ["N", 0.3333, 1.0, 0.1231], ["N", 0.1667, 0.1667, 0.1231], ["N", 0.3333, 0.5, 0.1231], ["N", 0.5, 0.8333, 0.1231], ["N", 0.5, 0.3333, 0.1231], ["N", 0.6667, 0.6667, 0.1231], ["N", 0.8333, 1.0, 0.1231], ["N", 0.6667, 0.1667, 0.1231], ["N", 0.8333, 0.5, 0.1231], ["N", 0.0, 0.8333, 0.1231], ["N", 1.0, 0.3333, 0.1231], ["Ga", 0.1667, 0.6667, 0.1644], ["Ga", 0.3333, 1.0, 0.1644], ["Ga", 0.1667, 0.1667, 0.1644], ["Ga", 0.3333, 0.5, 0.1644], ["Ga", 0.5, 0.8333, 0.1644], ["Ga", 0.5, 0.3333, 0.1644], ["Ga", 0.6667, 0.6667, 0.1644], ["Ga", 0.8333, 1.0, 0.1644], ["Ga", 0.6667, 0.1667, 0.1644], ["Ga", 0.8333, 0.5, 0.1644], ["Ga", 0.0, 0.8333, 0.1644], ["Ga", 1.0, 0.3333, 0.1644], ["N", 0.0, 0.5, 0.1779], ["N", 0.1667, 0.8333, 0.1779], ["N", 0.0, 0.0, 0.1779], ["N", 0.1667, 0.3333, 0.1779], ["N", 0.3333, 0.6667, 0.1779], ["N", 0.3333, 0.1667, 0.1779], ["N", 0.5, 0.5, 0.1779], ["N", 0.6667, 0.8333, 0.1779], ["N", 0.5, 0.0, 0.1779], ["N", 0.6667, 0.3333, 0.1779], ["N", 0.8333, 0.6667, 0.1779], ["N", 0.8333, 0.1667, 0.1779], ["Ga", 0.0, 0.5, 0.2192], ["Ga", 0.1667, 0.8333, 0.2192], ["Ga", 0.0, 0.0, 0.2192], ["Ga", 0.1667, 0.3333, 0.2192], ["Ga", 0.3333, 0.6667, 0.2192], ["Ga", 0.3333, 0.1667, 0.2192], ["Ga", 0.5, 0.5, 0.2192], ["Ga", 0.6667, 0.8333, 0.2192], ["Ga", 0.5, 0.0, 0.2192], ["Ga", 0.6667, 0.3333, 0.2192], ["Ga", 0.8333, 0.6667, 0.2192], ["Ga", 0.8333, 0.1667, 0.2192], ["N", 0.1667, 0.6667, 0.2327], ["N", 0.3333, 1.0, 0.2327], ["N", 0.1667, 0.1667, 0.2327], ["N", 0.3333, 0.5, 0.2327], ["N", 0.5, 0.8333, 0.2327], ["N", 0.5, 0.3333, 0.2327], ["N", 0.6667, 0.6667, 0.2327], ["N", 0.8333, 1.0, 0.2327], ["N", 0.6667, 0.1667, 0.2327], ["N", 0.8333, 0.5, 0.2327], ["N", 0.0, 0.8333, 0.2327], ["N", 1.0, 0.3333, 0.2327], ["H", 0.3333, 1.0, 0.2542], ["H", 0.1667, 0.1667, 0.2542], ["H", 0.3333, 0.5, 0.2542], ["H", 0.5, 0.8333, 0.2542], ["H", 0.6667, 0.6667, 0.2542], ["H", 0.6667, 0.1667, 0.2542], ["H", 0.8333, 0.5, 0.2542], ["H", 0.0, 0.8333, 0.2542], ["H", 1.0, 0.3333, 0.2542], ["O", 0.6382, 0.1525, 0.9147], ["Y", 0.0388, 0.2056, 0.9319], ["Y", 0.8267, 0.3167, 0.6577], ["O", 0.0145, 0.0358, 0.8393], ["Mg", 0.8122, 0.5922, 0.8813], ["O", 0.1704, 0.3969, 0.8438], ["O", 0.7581, 0.999, 0.7364], ["Y", 0.6711, 0.5357, 0.7727], ["O", 0.8361, 0.2512, 0.8033], ["O", 0.1188, 0.5725, 0.6871], ["O", 0.5757, 0.128, 0.8572], ["O", 0.4325, 0.3609, 0.8522], ["O", 0.1645, 0.8225, 0.6318], ["Mg", 0.6323, 0.7603, 0.8151], ["Mg", 0.5118, 0.7261, 0.8786], ["Y", 0.8314, 0.8253, 0.6579], ["Mg", 0.9948, 0.6603, 0.6545], ["O", 0.8567, 0.9858, 0.9114], ["Y", 0.7857, 0.2648, 0.8822], ["Y", 0.5081, 0.1764, 0.7111], ["O", 0.2608, 0.9743, 0.8434], ["Y", 0.8571, 0.9178, 0.8689], ["O", 0.2008, 0.7127, 0.8714], ["O", 0.3335, 0.6695, 0.9616], ["O", 0.0789, 0.9477, 0.7799], ["O", 0.7298, 0.2355, 0.7004], ["O", 0.6328, 0.3974, 0.8108], ["Mg", 0.1466, 0.0163, 0.8182], ["O", 0.4805, 0.5531, 0.8028], ["O", 0.0002, 0.262, 0.6819], ["Mg", 0.5521, 0.1771, 0.9483], ["Mg", 0.644, 0.0248, 0.8332], ["Mg", 0.3441, 0.8609, 0.6515], ["O", 0.304, 0.9763, 0.9076], ["Y", 0.8499, 0.4763, 0.7206], ["O", 0.8523, 0.1581, 0.96], ["O", 0.4875, 0.0164, 0.6313], ["O", 0.6272, 0.3954, 0.7334], ["O", 0.317, 0.6755, 0.6305], ["Mg", 0.9925, 0.3836, 0.7765], ["Mg", 0.3479, 0.35, 0.6499], ["Mg", 0.011, 0.1837, 0.6457], ["O", 0.3262, 0.1112, 0.7398], ["O", 0.2963, 0.1997, 0.8036], ["O", 0.9522, 0.793, 0.891], ["Mg", 0.4847, 0.023, 0.8908], ["Y", 0.8488, 0.8808, 0.7603], ["Mg", 0.1641, 0.5078, 0.6495], ["Y", 0.0195, 0.7239, 0.7757], ["O", 0.9644, 0.3513, 0.7365], ["O", 0.7123, 0.8364, 0.9606], ["O", 0.8463, 0.1739, 0.6298], ["Y", 0.5143, 0.4934, 0.7094], ["O", 0.1675, 0.8542, 0.9588], ["O", 0.5041, 0.4977, 0.9592], ["O", 0.812, 0.1, 0.8575], ["Y", 0.166, 0.5023, 0.8802], ["Y", 0.4187, 0.3711, 0.8976], ["O", 0.673, 0.8283, 0.6306], ["O", 0.2224, 0.2028, 0.9122], ["Mg", 0.3996, 0.565, 0.7643], ["O", 0.329, 0.3952, 0.7387], ["O", 0.1236, 0.3166, 0.7877], ["O", 0.7904, 0.7225, 0.797], ["O", 0.6505, 0.4766, 0.9049], ["Y", 0.3248, 0.8263, 0.9371], ["O", 0.8346, 0.6517, 0.9616], ["Mg", 0.8689, 0.1742, 0.7137], ["Y", 0.1707, 0.4287, 0.7114], ["Y", 0.5526, 0.8204, 0.7209], ["Mg", 0.8133, 0.4122, 0.8174], ["O", 0.0044, 0.0098, 0.633], ["O", 0.5938, 0.6665, 0.7475], ["O", 0.8652, 0.6835, 0.7421], ["O", 0.0309, 0.054, 0.7319], ["O", 0.6577, 0.3198, 0.6312], ["O", 0.3833, 0.1726, 0.9611], ["Y", 0.3391, 0.9551, 0.7669], ["Y", 0.139, 0.9534, 0.7128], ["O", 0.825, 0.5119, 0.6773], ["Y", 0.464, 0.1958, 0.8293], ["O", 0.5053, 0.9863, 0.9618], ["O", 0.5015, 0.3341, 0.6772], ["O", 0.1782, 0.348, 0.631], ["O", 0.6725, 0.7002, 0.8572], ["Mg", 0.6671, 0.4819, 0.6502], ["O", 0.3121, 0.1712, 0.6305], ["O", 0.8432, 0.46, 0.858], ["O", 0.171, 0.8038, 0.7365], ["O", 0.9002, 0.5007, 0.7805], ["O", 0.3255, 0.0292, 0.6796], ["O", 0.3682, 0.5436, 0.9007], ["O", 0.8279, 0.6614, 0.632], ["O", 0.9965, 0.4983, 0.632], ["Mg", 0.1672, 0.9867, 0.6481], ["O", 0.4231, 0.8071, 0.6843], ["O", 0.5169, 0.8186, 0.8409], ["O", 0.6907, 0.348, 0.9635], ["O", 0.5022, 0.8605, 0.9046], ["O", 0.9937, 0.3361, 0.9009], ["O", 0.0448, 0.026, 0.9591], ["O", 0.1811, 0.3644, 0.9606], ["Mg", 0.3533, 0.5222, 0.9457], ["Y", 0.3205, 0.8178, 0.8333], ["Y", 0.8944, 0.8361, 0.9384], ["Mg", 0.2538, 0.7292, 0.71], ["Mg", 0.5939, 0.521, 0.8352], ["Y", 0.1995, 0.1933, 0.7619], ["O", 0.642, 0.7143, 0.6881], ["Mg", 0.67, 0.4923, 0.946], ["Y", 0.4881, 0.6826, 0.6544], ["O", 0.0216, 0.8434, 0.676], ["Y", 0.9892, 0.209, 0.8274], ["Y", 0.69, 0.0872, 0.7719], ["O", 0.512, 0.5082, 0.6313], ["O", 0.3334, 0.6481, 0.7356], ["O", 0.5062, 0.0369, 0.8012], ["Mg", 0.2285, 0.0582, 0.9378], ["Mg", 0.3096, 0.3798, 0.8203], ["O", 0.3401, 0.48, 0.6794], ["Mg", 0.1568, 0.8686, 0.8796], ["Mg", 0.4715, 0.1702, 0.6478], ["O", 0.7276, 0.9479, 0.7963], ["O", 0.5116, 0.9985, 0.7396], ["Y", 0.6825, 0.986, 0.9358], ["O", 0.2202, 0.7654, 0.794]]}, "structure_after_r2scan": {"lattice_angstrom": [[9.567, 5.524, 0.0], [-9.567, 5.524, 0.0], [0.0, 0.0, 47.393]], "sites_fractional": [["Ga", 0.9952, 0.4976, 0.5924], ["Ga", 0.1642, 0.8295, 0.5925], ["Ga", 0.9966, 0.0002, 0.5925], ["Ga", 0.1662, 0.3363, 0.5913], ["Ga", 0.3285, 0.6684, 0.591], ["Ga", 0.326, 0.1652, 0.5912], ["Ga", 0.5011, 0.5019, 0.5918], ["Ga", 0.6652, 0.8345, 0.5919], ["Ga", 0.4978, 0.0022, 0.5932], ["Ga", 0.6627, 0.3289, 0.5917], ["Ga", 0.8296, 0.6654, 0.5924], ["Ga", 0.8303, 0.1656, 0.5914], ["N", 0.1607, 0.6638, 0.578], ["N", 0.3286, 0.9989, 0.5786], ["N", 0.161, 0.1668, 0.5782], ["N", 0.3341, 0.5027, 0.5786], ["N", 0.4979, 0.835, 0.579], ["N", 0.4965, 0.332, 0.5787], ["N", 0.6658, 0.6675, 0.5782], ["N", 0.8317, 0.9992, 0.5784], ["N", 0.6641, 0.165, 0.5781], ["N", 0.8291, 0.4984, 0.5789], ["N", 0.9977, 0.8333, 0.5795], ["N", 0.9987, 0.3342, 0.5782], ["Ga", 0.1656, 0.6663, 0.5371], ["Ga", 0.3329, 0.9996, 0.5376], ["Ga", 0.1657, 0.1665, 0.5371], ["Ga", 0.3337, 0.5004, 0.5373], ["Ga", 0.5001, 0.8342, 0.5376], ["Ga", 0.4997, 0.3332, 0.5374], ["Ga", 0.6668, 0.6669, 0.5373], ["Ga", 0.8334, 0.9999, 0.5373], ["Ga", 0.6661, 0.1661, 0.5372], ["Ga", 0.833, 0.4999, 0.5375], ["Ga", 0.9999, 0.8335, 0.5378], ["Ga", 0.9999, 0.3337, 0.5373], ["N", 0.0, 0.5, 0.5237], ["N", 0.1667, 0.8333, 0.5237], ["N", 0.0, 0.0, 0.5237], ["N", 0.1667, 0.3333, 0.5237], ["N", 0.3333, 0.6667, 0.5237], ["N", 0.3333, 0.1667, 0.5237], ["N", 0.5, 0.5, 0.5237], ["N", 0.6667, 0.8333, 0.5237], ["N", 0.5, 0.0, 0.5237], ["N", 0.6667, 0.3333, 0.5237], ["N", 0.8333, 0.6667, 0.5237], ["N", 0.8333, 0.1667, 0.5237], ["Ga", 0.0, 0.5, 0.4824], ["Ga", 0.1667, 0.8333, 0.4824], ["Ga", 0.0, 0.0, 0.4824], ["Ga", 0.1667, 0.3333, 0.4824], ["Ga", 0.3333, 0.6667, 0.4824], ["Ga", 0.3333, 0.1667, 0.4824], ["Ga", 0.5, 0.5, 0.4824], ["Ga", 0.6667, 0.8333, 0.4824], ["Ga", 0.5, 0.0, 0.4824], ["Ga", 0.6667, 0.3333, 0.4824], ["Ga", 0.8333, 0.6667, 0.4824], ["Ga", 0.8333, 0.1667, 0.4824], ["N", 0.1667, 0.6667, 0.4689], ["N", 0.3333, 1.0, 0.4689], ["N", 0.1667, 0.1667, 0.4689], ["N", 0.3333, 0.5, 0.4689], ["N", 0.5, 0.8333, 0.4689], ["N", 0.5, 0.3333, 0.4689], ["N", 0.6667, 0.6667, 0.4689], ["N", 0.8333, 1.0, 0.4689], ["N", 0.6667, 0.1667, 0.4689], ["N", 0.8333, 0.5, 0.4689], ["N", 0.0, 0.8333, 0.4689], ["N", 1.0, 0.3333, 0.4689], ["Ga", 0.1667, 0.6667, 0.4276], ["Ga", 0.3333, 1.0, 0.4276], ["Ga", 0.1667, 0.1667, 0.4276], ["Ga", 0.3333, 0.5, 0.4276], ["Ga", 0.5, 0.8333, 0.4276], ["Ga", 0.5, 0.3333, 0.4276], ["Ga", 0.6667, 0.6667, 0.4276], ["Ga", 0.8333, 1.0, 0.4276], ["Ga", 0.6667, 0.1667, 0.4276], ["Ga", 0.8333, 0.5, 0.4276], ["Ga", 0.0, 0.8333, 0.4276], ["Ga", 1.0, 0.3333, 0.4276], ["N", 0.0, 0.5, 0.4141], ["N", 0.1667, 0.8333, 0.4141], ["N", 0.0, 0.0, 0.4141], ["N", 0.1667, 0.3333, 0.4141], ["N", 0.3333, 0.6667, 0.4141], ["N", 0.3333, 0.1667, 0.4141], ["N", 0.5, 0.5, 0.4141], ["N", 0.6667, 0.8333, 0.4141], ["N", 0.5, 0.0, 0.4141], ["N", 0.6667, 0.3333, 0.4141], ["N", 0.8333, 0.6667, 0.4141], ["N", 0.8333, 0.1667, 0.4141], ["Ga", 0.0, 0.5, 0.3728], ["Ga", 0.1667, 0.8333, 0.3728], ["Ga", 0.0, 0.0, 0.3728], ["Ga", 0.1667, 0.3333, 0.3728], ["Ga", 0.3333, 0.6667, 0.3728], ["Ga", 0.3333, 0.1667, 0.3728], ["Ga", 0.5, 0.5, 0.3728], ["Ga", 0.6667, 0.8333, 0.3728], ["Ga", 0.5, 0.0, 0.3728], ["Ga", 0.6667, 0.3333, 0.3728], ["Ga", 0.8333, 0.6667, 0.3728], ["Ga", 0.8333, 0.1667, 0.3728], ["N", 0.1667, 0.6667, 0.3593], ["N", 0.3333, 1.0, 0.3593], ["N", 0.1667, 0.1667, 0.3593], ["N", 0.3333, 0.5, 0.3593], ["N", 0.5, 0.8333, 0.3593], ["N", 0.5, 0.3333, 0.3593], ["N", 0.6667, 0.6667, 0.3593], ["N", 0.8333, 1.0, 0.3593], ["N", 0.6667, 0.1667, 0.3593], ["N", 0.8333, 0.5, 0.3593], ["N", 0.0, 0.8333, 0.3593], ["N", 1.0, 0.3333, 0.3593], ["H", 0.3333, 1.0, 0.3378], ["H", 0.1667, 0.1667, 0.3378], ["H", 0.3333, 0.5, 0.3378], ["H", 0.5, 0.8333, 0.3378], ["H", 0.6667, 0.6667, 0.3378], ["H", 0.6667, 0.1667, 0.3378], ["H", 0.8333, 0.5, 0.3378], ["H", 0.0, 0.8333, 0.3378], ["H", 1.0, 0.3333, 0.3378], ["Ga", 0.0027, 0.5005, 0.0068], ["Ga", 0.165, 0.8385, 0.9983], ["Ga", 0.0078, 0.0067, 0.9988], ["Ga", 0.1713, 0.3367, 0.9987], ["Ga", 0.3362, 0.6669, 0.0005], ["Ga", 0.3436, 0.1707, 0.9984], ["Ga", 0.5015, 0.4987, 0.999], ["Ga", 0.6744, 0.8304, 0.9991], ["Ga", 0.4999, 0.9954, 0.0013], ["Ga", 0.6713, 0.3344, 0.0011], ["Ga", 0.8342, 0.6647, 0.0001], ["Ga", 0.8343, 0.1646, 0.9984], ["N", 0.169, 0.6712, 0.0131], ["N", 0.3341, 0.9989, 0.0136], ["N", 0.1745, 0.1713, 0.0124], ["N", 0.3357, 0.5008, 0.0135], ["N", 0.5058, 0.8311, 0.0134], ["N", 0.5044, 0.3356, 0.0141], ["N", 0.6678, 0.6635, 0.0138], ["N", 0.839, 0.0013, 0.0132], ["N", 0.6687, 0.1643, 0.0134], ["N", 0.8374, 0.5016, 0.0148], ["N", 0.9997, 0.8354, 0.0129], ["N", 0.0014, 0.332, 0.0132], ["Ga", 0.1687, 0.6696, 0.0551], ["Ga", 0.3333, 0.0004, 0.0544], ["Ga", 0.1681, 0.1671, 0.0539], ["Ga", 0.3341, 0.4997, 0.0544], ["Ga", 0.5017, 0.8333, 0.0545], ["Ga", 0.4997, 0.3336, 0.0546], ["Ga", 0.6661, 0.6661, 0.0545], ["Ga", 0.8342, 0.9998, 0.0541], ["Ga", 0.6671, 0.1662, 0.0545], ["Ga", 0.8322, 0.5004, 0.0558], ["Ga", 0.9999, 0.8341, 0.0542], ["Ga", 0.0, 0.3309, 0.0551], ["N", 0.0, 0.5, 0.0683], ["N", 0.1667, 0.8333, 0.0683], ["N", 0.0, 0.0, 0.0683], ["N", 0.1667, 0.3333, 0.0683], ["N", 0.3333, 0.6667, 0.0683], ["N", 0.3333, 0.1667, 0.0683], ["N", 0.5, 0.5, 0.0683], ["N", 0.6667, 0.8333, 0.0683], ["N", 0.5, 0.0, 0.0683], ["N", 0.6667, 0.3333, 0.0683], ["N", 0.8333, 0.6667, 0.0683], ["N", 0.8333, 0.1667, 0.0683], ["Ga", 0.0, 0.5, 0.1096], ["Ga", 0.1667, 0.8333, 0.1096], ["Ga", 0.0, 0.0, 0.1096], ["Ga", 0.1667, 0.3333, 0.1096], ["Ga", 0.3333, 0.6667, 0.1096], ["Ga", 0.3333, 0.1667, 0.1096], ["Ga", 0.5, 0.5, 0.1096], ["Ga", 0.6667, 0.8333, 0.1096], ["Ga", 0.5, 0.0, 0.1096], ["Ga", 0.6667, 0.3333, 0.1096], ["Ga", 0.8333, 0.6667, 0.1096], ["Ga", 0.8333, 0.1667, 0.1096], ["N", 0.1667, 0.6667, 0.1231], ["N", 0.3333, 1.0, 0.1231], ["N", 0.1667, 0.1667, 0.1231], ["N", 0.3333, 0.5, 0.1231], ["N", 0.5, 0.8333, 0.1231], ["N", 0.5, 0.3333, 0.1231], ["N", 0.6667, 0.6667, 0.1231], ["N", 0.8333, 1.0, 0.1231], ["N", 0.6667, 0.1667, 0.1231], ["N", 0.8333, 0.5, 0.1231], ["N", 0.0, 0.8333, 0.1231], ["N", 1.0, 0.3333, 0.1231], ["Ga", 0.1667, 0.6667, 0.1644], ["Ga", 0.3333, 1.0, 0.1644], ["Ga", 0.1667, 0.1667, 0.1644], ["Ga", 0.3333, 0.5, 0.1644], ["Ga", 0.5, 0.8333, 0.1644], ["Ga", 0.5, 0.3333, 0.1644], ["Ga", 0.6667, 0.6667, 0.1644], ["Ga", 0.8333, 1.0, 0.1644], ["Ga", 0.6667, 0.1667, 0.1644], ["Ga", 0.8333, 0.5, 0.1644], ["Ga", 0.0, 0.8333, 0.1644], ["Ga", 1.0, 0.3333, 0.1644], ["N", 0.0, 0.5, 0.1779], ["N", 0.1667, 0.8333, 0.1779], ["N", 0.0, 0.0, 0.1779], ["N", 0.1667, 0.3333, 0.1779], ["N", 0.3333, 0.6667, 0.1779], ["N", 0.3333, 0.1667, 0.1779], ["N", 0.5, 0.5, 0.1779], ["N", 0.6667, 0.8333, 0.1779], ["N", 0.5, 0.0, 0.1779], ["N", 0.6667, 0.3333, 0.1779], ["N", 0.8333, 0.6667, 0.1779], ["N", 0.8333, 0.1667, 0.1779], ["Ga", 0.0, 0.5, 0.2192], ["Ga", 0.1667, 0.8333, 0.2192], ["Ga", 0.0, 0.0, 0.2192], ["Ga", 0.1667, 0.3333, 0.2192], ["Ga", 0.3333, 0.6667, 0.2192], ["Ga", 0.3333, 0.1667, 0.2192], ["Ga", 0.5, 0.5, 0.2192], ["Ga", 0.6667, 0.8333, 0.2192], ["Ga", 0.5, 0.0, 0.2192], ["Ga", 0.6667, 0.3333, 0.2192], ["Ga", 0.8333, 0.6667, 0.2192], ["Ga", 0.8333, 0.1667, 0.2192], ["N", 0.1667, 0.6667, 0.2327], ["N", 0.3333, 1.0, 0.2327], ["N", 0.1667, 0.1667, 0.2327], ["N", 0.3333, 0.5, 0.2327], ["N", 0.5, 0.8333, 0.2327], ["N", 0.5, 0.3333, 0.2327], ["N", 0.6667, 0.6667, 0.2327], ["N", 0.8333, 1.0, 0.2327], ["N", 0.6667, 0.1667, 0.2327], ["N", 0.8333, 0.5, 0.2327], ["N", 0.0, 0.8333, 0.2327], ["N", 1.0, 0.3333, 0.2327], ["H", 0.3333, 1.0, 0.2542], ["H", 0.1667, 0.1667, 0.2542], ["H", 0.3333, 0.5, 0.2542], ["H", 0.5, 0.8333, 0.2542], ["H", 0.6667, 0.6667, 0.2542], ["H", 0.6667, 0.1667, 0.2542], ["H", 0.8333, 0.5, 0.2542], ["H", 0.0, 0.8333, 0.2542], ["H", 1.0, 0.3333, 0.2542], ["O", 0.6249, 0.1442, 0.9142], ["Y", 0.0255, 0.1991, 0.9318], ["Y", 0.821, 0.3124, 0.658], ["O", 0.9947, 0.0237, 0.8388], ["Mg", 0.7829, 0.5876, 0.8799], ["O", 0.1534, 0.3849, 0.8438], ["O", 0.746, 0.991, 0.7368], ["Y", 0.6555, 0.5225, 0.7722], ["O", 0.8182, 0.2393, 0.8024], ["O", 0.1134, 0.5692, 0.686], ["O", 0.5566, 0.114, 0.8568], ["O", 0.4165, 0.3471, 0.852], ["O", 0.1598, 0.819, 0.6317], ["Mg", 0.6162, 0.7455, 0.8152], ["Mg", 0.4963, 0.7127, 0.8793], ["Y", 0.8251, 0.8202, 0.6578], ["Mg", 0.9893, 0.6548, 0.6546], ["O", 0.8465, 0.9808, 0.9114], ["Y", 0.7686, 0.2595, 0.8814], ["Y", 0.4941, 0.1661, 0.7113], ["O", 0.2404, 0.9578, 0.8427], ["Y", 0.8416, 0.9095, 0.869], ["O", 0.1864, 0.6998, 0.8711], ["O", 0.3235, 0.6626, 0.9618], ["O", 0.0609, 0.933, 0.7796], ["O", 0.7175, 0.2273, 0.7004], ["O", 0.6078, 0.377, 0.8089], ["Mg", 0.1258, 0.0014, 0.818], ["O", 0.4635, 0.5403, 0.8026], ["O", 0.9906, 0.2537, 0.682], ["Mg", 0.5445, 0.1733, 0.948], ["Mg", 0.626, 0.0095, 0.8335], ["Mg", 0.3387, 0.8574, 0.6514], ["O", 0.2891, 0.9643, 0.9073], ["Y", 0.8361, 0.4685, 0.7208], ["O", 0.842, 0.1528, 0.9601], ["O", 0.4827, 0.0131, 0.6313], ["O", 0.6126, 0.3856, 0.733], ["O", 0.3133, 0.6727, 0.6302], ["Mg", 0.9744, 0.3722, 0.7758], ["Mg", 0.3424, 0.3454, 0.6496], ["Mg", 0.0061, 0.1802, 0.6456], ["O", 0.3117, 0.0991, 0.7401], ["O", 0.2747, 0.1854, 0.8039], ["O", 0.9354, 0.7849, 0.8907], ["Mg", 0.4707, 0.0107, 0.8908], ["Y", 0.8334, 0.8676, 0.7605], ["Mg", 0.1597, 0.5055, 0.6489], ["Y", 0.0027, 0.7104, 0.776], ["O", 0.9559, 0.3504, 0.7356], ["O", 0.7046, 0.833, 0.9607], ["O", 0.8428, 0.1726, 0.6296], ["Y", 0.5028, 0.4856, 0.709], ["O", 0.1615, 0.8509, 0.9595], ["O", 0.4965, 0.4956, 0.96], ["O", 0.7957, 0.0915, 0.8573], ["Y", 0.1529, 0.4913, 0.8804], ["Y", 0.4031, 0.3587, 0.8973], ["O", 0.6681, 0.8246, 0.6306], ["O", 0.2063, 0.1923, 0.9119], ["Mg", 0.3856, 0.5548, 0.7639], ["O", 0.3154, 0.3854, 0.7384], ["O", 0.103, 0.3023, 0.787], ["O", 0.7735, 0.7079, 0.7972], ["O", 0.6316, 0.4658, 0.9055], ["Y", 0.3153, 0.8204, 0.9378], ["O", 0.8261, 0.648, 0.9616], ["Mg", 0.8577, 0.168, 0.714], ["Y", 0.1606, 0.4243, 0.7109], ["Y", 0.5426, 0.812, 0.7207], ["Mg", 0.7892, 0.3963, 0.8161], ["O", 0.9992, 0.0057, 0.6331], ["O", 0.5802, 0.6568, 0.7474], ["O", 0.8517, 0.6756, 0.7419], ["O", 0.0168, 0.0435, 0.732], ["O", 0.6531, 0.3162, 0.6311], ["O", 0.3754, 0.1685, 0.9606], ["Y", 0.3211, 0.9391, 0.7668], ["Y", 0.1238, 0.9416, 0.7134], ["O", 0.8179, 0.5066, 0.6774], ["Y", 0.442, 0.179, 0.8291], ["O", 0.4976, 0.9822, 0.9619], ["O", 0.4921, 0.3264, 0.677], ["O", 0.1734, 0.3446, 0.6308], ["O", 0.6604, 0.6816, 0.8581], ["Mg", 0.6615, 0.4774, 0.6503], ["O", 0.3072, 0.1664, 0.6305], ["O", 0.8103, 0.4496, 0.8565], ["O", 0.1553, 0.7903, 0.7363], ["O", 0.8759, 0.4865, 0.7791], ["O", 0.3164, 0.0205, 0.6799], ["O", 0.3539, 0.5317, 0.9007], ["O", 0.8229, 0.6576, 0.6319], ["O", 0.9906, 0.4938, 0.6318], ["Mg", 0.1617, 0.9819, 0.6485], ["O", 0.4165, 0.8016, 0.684], ["O", 0.5021, 0.8032, 0.8417], ["O", 0.6837, 0.3436, 0.9633], ["O", 0.4908, 0.8502, 0.9051], ["O", 0.9766, 0.3281, 0.9004], ["O", 0.035, 0.0208, 0.9591], ["O", 0.1718, 0.357, 0.9604], ["Mg", 0.3446, 0.5158, 0.9459], ["Y", 0.3055, 0.805, 0.8329], ["Y", 0.8851, 0.8313, 0.9382], ["Mg", 0.2454, 0.7247, 0.7094], ["Mg", 0.5783, 0.5038, 0.8344], ["Y", 0.1842, 0.1827, 0.7618], ["O", 0.6338, 0.7077, 0.688], ["Mg", 0.6596, 0.4873, 0.9463], ["Y", 0.4828, 0.6783, 0.6541], ["O", 0.0143, 0.8375, 0.6758], ["Y", 0.9718, 0.1978, 0.827], ["Y", 0.6708, 0.0713, 0.7724], ["O", 0.5074, 0.5042, 0.6313], ["O", 0.3226, 0.6409, 0.735], ["O", 0.4853, 0.0174, 0.8015], ["Mg", 0.2178, 0.0513, 0.9378], ["Mg", 0.2927, 0.3672, 0.8204], ["O", 0.3326, 0.475, 0.6791], ["Mg", 0.1402, 0.8546, 0.8795], ["Mg", 0.4666, 0.1664, 0.6478], ["O", 0.7092, 0.9336, 0.7968], ["O", 0.4949, 0.9845, 0.7398], ["Y", 0.673, 0.9805, 0.9358], ["O", 0.2017, 0.7484, 0.7939]]}, "definitions": "The barrier for holes is the channel's valence edge less the insulator's, and that for electrons is the insulator's conduction edge less the channel's. By our own rule, the glass's valence edge passes over one filled level for every 20 anions, which in oxides usually puts it 0.2 to 0.7 eV under the highest, and with nitrogen can put it further. Its conduction edge passes over up to as many empty levels that are spread over fewer than ten atoms.", "run_times": ["r²SCAN and HSE06 on the channel's crystal (4 atoms): 11 s on 16 vCPUs (Intel Xeon).", "melt, quench and vibrations of the glass with PET-MAD, 6 runs (108 atoms): 1,428 to 1,977 s each on 4 vCPUs (AMD EPYC).", "r²SCAN relaxation of the glass in the DFT code, 6 runs (108 atoms): 84 to 479 s each on 16 vCPUs (AMD EPYC, Intel Xeon).", "levels of the glass in the DFT code, once with HSE06 and twice with dielectric-dependent PBE0, 6 runs (108 atoms): 195 to 563 s each on 16 vCPUs (AMD EPYC, Intel Xeon).", "melt and quench of the insulator on the channel with PET-MAD, 10 runs (294 atoms): 842 to 1,812 s each on 16 vCPUs (AMD EPYC, Intel Xeon).", "r²SCAN relaxation of the stack in the DFT code, 10 runs (384 atoms): 378 to 953 s each on 16 vCPUs (AMD EPYC, Intel Xeon)."]}